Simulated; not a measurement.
{"reaction": "[Mn(C₆H₄O₂)(H₂O)₄] ⇌ [Mn(C₆H₄O₂)(OH)(H₂O)₃]⁻ + H⁺", "what": "Loss of a proton from Mn(II) with 1 × catecholate, at a net charge of 0", "ligand": {"name": "catecholate", "as_a_neutral_molecule": "C₆H₆O₂", "SMILES_without_its_movable_protons,_and_with_its_donors_numbered": "[O-:1]c1ccccc1[O-:2]"}, "about": "An equilibrium in water at 25 °C and infinite dilution, of the sort that decides what wet etches, cleans and polishes dissolve and keep in solution. A complex here has one central atom, and is given in its lowest form found, with whatever number of bound waters that has. Ions and ligands are crossed to fill series, so many of these species would really precipitate, polymerise or react further, or form too slowly to be seen, and none of that is considered.", "series": ["Loss of a proton from M(II) with 1 × catecholate, at a net charge of 0", "Loss of a proton from Mn(II) with 1 × L, at a net charge of 0", "Loss of a proton from Mn(II) with n × catecholate, at a net charge of +2 − 2n", "Loss of a proton from Mn(II) with 1 × catecholate, at a net charge of q"], "method": {"solvent": "There are two models of the water, both inside a continuum. The fuller one gives each solute 12 explicit outer waters, beyond any that are bound to its centre. The other has no outer waters. The continuum has no hydrogen bonds, and hydrates small or highly charged ions too weakly, so without outer waters a reaction that neutralises charge is often too favourable by many powers of ten.", "structures": "The learned potential OrbMol-v2, with a cheap continuum and corrections from DFT, searched the number of bound waters, the donors, the protons' places, the shape and the conformation. The lowest forms were then relaxed in B3LYP-D4 by PySCF, in C-PCM water with SMD's radii, with def2-SVP on H to F, def2-TZVP on heavier atoms (less the main groups' f functions), and diffuse functions on N, chalcogens and halogens. They were ranked by their free energy in ωB97M-V, the main method, less 8 kJ/mol for each bound water, which is our estimate of its gain from outer waters. The lowest was given outer waters, as were any close second and any likely form with one or two more bound waters, which may last only among outer ones. The lowest of those was then taken, by that method and the potential's vibrations, or by DFT's own where those were in doubt. It's used in every method. The model with no outer waters uses the form from which that cluster was begun, which needn't be its own lowest. Except under its clusters, a species is described below as it is with no outer waters.", "outer_waters": "The learned potential searched about 250 arrangements of the outer waters on that form, and B3LYP-D4 relaxed the whole of the likeliest cluster in which the solute keeps its protons and ligands. Its vibrations are from one-sided differences of DFT's forces, less the potential's estimate of their anharmonic error. A solute X has the chemical potential of X(H₂O)₁₂, less that of (H₂O)₁₂ at a twelfth of the liquid's concentration. One minimum so stands for the liquid's many arrangements. Bound waters may come off as it relaxes, which leaves more than 12 outer ones, and those further ones are subtracted at water's own chemical potential. The solute's conformation isn't searched again among the waters, so it may keep an inner hydrogen bond that they would really open. A free ligand, or an ion with only water's ligands, usually has the mean of two or three independent searches. Any CCSD(T) value with outer waters is ωB97M-V's, plus what CCSD(T) changes in the reaction without them, in which each proton is for this counted as H₃O⁺ less H₂O. There is none if a species has another form among the waters.", "free_energies": "All methods share the terms for nuclear motion: a rigid rotor with B3LYP-D4's unscaled harmonic vibrations, from differences of its forces, with Grimme's free-rotor entropy for modes under about 100 cm⁻¹. Small imaginary wavenumbers, which waters' nearly free turns often give, count as real. The terms include the spin's multiplicity and the symmetry number, which for a complex and its clusters is that of its donors on the nearest ideal polyhedron, halved if it's chiral and its ligand isn't. A linear complex has the whole molecule's, if that is larger. Other forms, conformers and orbital degeneracy aren't counted. Solutes are at 1 mol/L, and water is the pure liquid.", "stand_ins": "So it searched again, with a closed-shell element standing in for the centre, for the forms and outer waters of [Mn(C₆H₄O₂)(OH)(H₂O)₂]⁻. DFT relaxed both results with the real element, and the second was taken if it was clearly lower or a new form.", "energies": "Final energies are single points by PySCF, in the def2-TZVPD basis with density fitting, in SMD's continuum of water at 25 °C, with SMD18's radii for Br and I and at least 2 Å for each metal. Elements past Kr have def2's scalar-relativistic core potentials, and there is no other relativity, no spin–orbit coupling and no counterpoise correction. The second continuum is C-PCM, with 1.2 times the van der Waals radii (1.32 Å for H, and at least 2.4 Å for metals) and no surface tensions. The values in a vacuum are on the same structures. There most ions with two or more negative charges don't bind their last electrons, which only the basis holds in. Open shells are unrestricted. Several fillings of the centre's open shell were tried where its levels lie close.", "water": "With outer waters, a water molecule's chemical potential is the step from (H₂O)₁₂ to (H₂O)₁₃, by the means of about 16 searches of each. Without them, it's that of one molecule in the continuum, at 55.34 mol/L.", "protons": "With outer waters, the proton's chemical potential is calculated, as the step from (H₂O)₁₂ to H⁺(H₂O)₁₂. Without them it isn't calculated: its hydration free energy is −1112.5 kJ/mol, which Tissandier and colleagues derived from measurements (as given by Kelly, Cramer and Truhlar, J. Phys. Chem. B 111, 408).", "properties": "Charges, spins and Wiberg's bond orders are of ωB97M-V's orbitals in SMD, in intrinsic atomic orbitals that are built on the free atoms' Hartree–Fock orbitals. The frontier levels are that calculation's too, where the lowest empty one is often a diffuse state, and the dipole is about the centre of mass.", "tests": "Of 464 species that were searched again with twice the starts, 13 came out over 14 kJ/mol lower with outer waters, which is 2.5 powers of ten in a constant, and 13 as much higher. The largest fall was 25 kJ/mol. Of 925 searches of outer waters on ions that had several, 1 ended over 25 kJ/mol above their middle one, or the lower of two. Such a stray is left out, but wouldn't be noticed in a complex with a ligand, which nearly always has only one. In 189 reactions with no outer waters, ωB97M-V/def2-QZVPPD was 2.9 kJ/mol from the main method on average (4.2% of their free energies' mean size). In 189 reactions with no outer waters, ωB97M-V by Psi4 was 0.9 kJ/mol from the main method on average (1.3% of their free energies' mean size).", "runs": "The runs below include those on rival forms, whose warnings needn't apply to the forms that are used."}, "results": [{"model": "with 12 outer waters", "equation": "[Mn(C₆H₄O₂)(H₂O)₄] ⇌ [Mn(C₆H₄O₂)(OH)(H₂O)₃]⁻ + H⁺", "known_error": "Against 183 pKa values of complexes and oxoacids that were measured, or follow from measured constants, ωB97M-V's values with 12 outer waters were 1.6 powers of ten off on average (26% of their mean size), with a mean error of −0.3. The other methods' average misses were: PBE0-D3(BJ) 2.2, r²SCAN-D4 2.6, CCSD(T) 2.1 (on 81). Between like-charged cases that differ only in the ion or the ligand, the 1548 changes were off by 55% of their measured mean size, and 90% of the 1221 of a power of ten or more had the right sign. Within one oxidation state, the 563 changes were off by 80% of their measured mean size, and 85% of the 362 of a power of ten or more had the right sign. The check of ωB97M-V, whose marks were 2 powers of ten, 50% and 85%, was missed. For the 50 with this case's charges, the mean error was −1.0, with a standard deviation of 2.2. For the 6 with this ion, the mean error was −0.4, with a standard deviation of 2.2. Too few have this ligand to give an error for those.", "scatter": "Independent searches of one solute's outer waters scatter by about 6 kJ/mol, which here is a standard deviation of about 1.4 in the value.", "pKa": {"ωB97M-V": 10.6, "PBE0-D3(BJ)": 9.2, "r²SCAN-D4": 7.7}, "agreement": "The 3 methods agree in sign, and span 2.9, or 27% of ωB97M-V's value. They share the structures and the model of the water, whose errors aren't in that spread."}, {"model": "with no outer waters", "equation": "[Mn(C₆H₄O₂)(H₂O)₄] ⇌ [Mn(C₆H₄O₂)(OH)(H₂O)₂]⁻ + H₂O + H⁺", "known_error": "Against 184 pKa values of complexes and oxoacids that were measured, or follow from measured constants, ωB97M-V's values with no outer waters were 3.7 powers of ten off on average (61% of their mean size), with a mean error of −1.6. The other methods' average misses were: PBE0-D3(BJ) 3.7, r²SCAN-D4 3.6, LC-ωPBE-D3(BJ) 3.8, CCSD(T) 4.3 (on 98). Between like-charged cases that differ only in the ion or the ligand, the 1583 changes were off by 91% of their measured mean size, and 87% of the 1256 of a power of ten or more had the right sign. Within one oxidation state, the 564 changes were off by 118% of their measured mean size, and 85% of the 363 of a power of ten or more had the right sign. The check of ωB97M-V, whose marks were 2 powers of ten, 50% and 85%, was missed. For the 51 with this case's charges, the mean error was −1.4, with a standard deviation of 3.9. For the 6 with this ion, the mean error was −0.8, with a standard deviation of 2.0. Too few have this ligand to give an error for those.", "pKa": {"ωB97M-V": 11.4, "PBE0-D3(BJ)": 13.5, "r²SCAN-D4": 12.6, "LC-ωPBE-D3(BJ)": 13.4}, "agreement": "The 4 methods agree in sign, and span 2.1, or 18% of ωB97M-V's value. They share the structures and the model of the water, whose errors aren't in that spread.", "in_another_continuum": {"ωB97M-V in C-PCM": 12.7}}], "free_energy's_parts_kJ_per_mol": {"ωB97M-V energy in a vacuum": 1408.0, "ωB97M-V SMD solvation": -151.4, "the protons' cited hydration": -1112.5, "B3LYP-D4 nuclear motion, with spin and symmetry": -78.9, "total with no outer waters": 65.2, "ωB97M-V change to the model with outer waters": -4.8, "total with 12 outer waters": 60.4}, "species": [{"species": "[Mn(C₆H₄O₂)(H₂O)₄]", "spin": "sextet", "spins_tried": ["sextet"], "ωB97M-V_⟨S²⟩": 8.752, "coordination_number": 6, "shape": "octahedral", "opposite_each_other": ["H₂O and H₂O", "H₂O and phenolic O of C₆H₄O₂", "H₂O and phenolic O of C₆H₄O₂"], "bonds_to_the_centre": [{"donor": "phenolic O of C₆H₄O₂", "B3LYP-D4_lengths_Å": [2.087, 2.094], "ωB97M-V_bond_orders": [0.24, 0.24]}, {"donor": "H₂O", "B3LYP-D4_lengths_Å": [2.263, 2.278, 2.302, 2.304], "ωB97M-V_bond_orders": [0.13, 0.13, 0.12, 0.12]}], "ωB97M-V_charges_e": {"Mn": 1.42, "C₆H₄O₂": -1.7, "H₂O, on average": 0.07}, "ωB97M-V_spin_on_the_centre": 4.78, "most_positive_proton": {"on": "O", "ωB97M-V_charge_e": 0.429, "B3LYP-D4_bond_length_Å": 0.97}, "ωB97M-V_levels_eV": {"highest filled": -6.934, "lowest empty": 0.519}, "ωB97M-V_dipole_D": 19.05, "ωB97M-V_SMD_solvation_energy_kJ_per_mol": -243.9, "B3LYP-D4_zero_point_energy_kJ_per_mol": 473.1, "symmetry_number": 2, "searched": {"relaxations by the learned potential": 352, "constitutions ranked by DFT": 39, "forms that DFT began to relax": 14}, "other_forms": [{"form": "[Mn(C₆H₄O₂)(H₂O)₃]", "spin": "sextet", "shape": "trigonal bipyramidal", "donors": {"phenolic O of C₆H₄O₂": 2, "H₂O": 3}, "free_energy_above_it_with_no_outer_waters_kJ_per_mol": {"ωB97M-V": 4.7, "PBE0-D3(BJ)": 0.8, "r²SCAN-D4": 4.9, "LC-ωPBE-D3(BJ)": -0.7}}, {"form": "[Mn(C₆H₅O₂)(OH)(H₂O)₂]", "spin": "sextet", "shape": "trigonal bipyramidal", "donors": {"phenolic OH of C₆H₅O₂": 1, "phenolic O of C₆H₅O₂": 1, "H₂O": 2, "OH": 1}, "the_ligands'_movable_protons_are_on": {"phenolic O, bound to the centre": 1}, "free_energy_above_it_with_no_outer_waters_kJ_per_mol": {"ωB97M-V": 18.9, "PBE0-D3(BJ)": 17.5, "r²SCAN-D4": 22.7, "LC-ωPBE-D3(BJ)": 12.3}}], "B3LYP-D4_harmonic_wavenumbers_cm⁻¹": "47i 19 41 49 66 78 88 91 98 107 113 115 135 189 189 193 233 241 256 279 304 310 311 332 346 435 443 446 457 470 473 515 584 597 611 747 758 791 858 870 925 967 1042 1103 1138 1225 1278 1284 1349 1464 1510 1567 1572 1574 1576 1603 1610 3149 3153 3165 3179 3756 3757 3758 3761 3832 3832 3834 3839", "B3LYP-D4_atoms_Å": "Mn 0.000 0.000 0.000; O -1.270 1.076 1.271; C -2.501 0.555 1.282; C -3.550 1.089 2.047; C -4.834 0.514 2.033; C -5.082 -0.612 1.246; C -4.046 -1.165 0.472; C -2.757 -0.609 0.470; O -1.749 -1.110 -0.254; H -3.347 1.973 2.661; H -5.632 0.953 2.640; H -6.076 -1.067 1.227; H -4.231 -2.048 -0.149; O -0.334 1.253 -1.905; O 0.931 -1.393 1.578; O 1.362 -1.172 -1.376; O 1.746 1.377 0.494; H -1.247 1.573 -1.985; H 0.215 2.052 -1.966; H 0.286 -2.014 1.955; H 1.306 -0.930 2.345; H 1.646 -0.733 -2.194; H 2.172 -1.533 -0.983; H 2.404 1.517 -0.205; H 1.497 2.268 0.790", "its_clusters_with_outer_waters": [{"hydrogen_bonds_given_to_the_outer_waters": 7, "hydrogen_bonds_taken_from_them": 5, "ωB97M-V_charge_on_them_e": 0.02, "B3LYP-D4_bonds_to_the_centre_Å": {"phenolic O of C₆H₄O₂": [2.149, 2.156], "H₂O": [2.222, 2.248, 2.259, 2.274]}, "ωB97M-V_chemical_potential_less_that_with_no_outer_waters_kJ_per_mol": -41.1}], "the_first_cluster's_B3LYP-D4_atoms_Å": "Mn 0.000 0.000 0.000; O -1.259 1.108 1.345; C -2.530 0.671 1.286; C -3.605 1.398 1.816; C -4.916 0.900 1.748; C -5.161 -0.336 1.144; C -4.096 -1.076 0.606; C -2.782 -0.593 0.666; O -1.734 -1.272 0.158; H -3.401 2.364 2.287; H -5.740 1.482 2.168; H -6.179 -0.731 1.086; H -4.275 -2.045 0.131; O -0.779 1.000 -1.857; O 1.122 -1.185 1.583; O 1.113 -1.312 -1.463; O 1.555 1.587 -0.007; H -1.559 0.594 -2.308; H -0.964 1.969 -1.798; H 0.577 -1.985 1.765; H 1.304 -0.747 2.466; H 1.274 -0.883 -2.317; H 2.004 -1.528 -1.089; H 2.479 1.394 0.278; H 1.243 2.391 0.453; O -1.217 3.702 -1.583; H -0.860 3.777 -0.663; H -0.604 4.211 -2.135; O -2.891 -0.241 -3.096; H -2.806 -0.229 -4.061; H -2.676 -1.170 -2.826; O 0.818 -4.753 -0.274; H 0.469 -5.656 -0.288; H 0.253 -4.266 0.375; O 3.517 -4.508 0.120; H 3.755 -4.881 0.982; H 2.542 -4.660 0.032; O -2.205 -2.656 -2.026; H -2.018 -2.173 -1.164; H -1.334 -2.930 -2.349; O 3.292 -1.773 0.096; H 2.569 -1.646 0.762; H 3.509 -2.736 0.132; O -0.658 -3.254 1.475; H -1.218 -3.623 2.173; H -1.202 -2.552 1.002; O 1.631 0.001 3.904; H 2.428 0.557 3.736; H 0.869 0.627 3.976; O 3.895 1.464 3.284; H 4.676 1.170 3.775; H 4.062 1.197 2.349; O -0.258 3.493 0.948; H -0.760 2.652 1.173; H -0.399 4.103 1.686; O -0.582 1.610 3.877; H -1.295 1.260 4.431; H -0.860 1.413 2.938; O 4.101 0.767 0.634; H 4.828 1.108 0.092; H 4.012 -0.191 0.406"}, {"species": "[Mn(C₆H₄O₂)(OH)(H₂O)₂]⁻", "spin": "sextet", "spins_tried": ["sextet"], "ωB97M-V_⟨S²⟩": 8.753, "coordination_number": 5, "shape": "distorted trigonal bipyramidal", "opposite_each_other": ["H₂O and phenolic O of C₆H₄O₂"], "bonds_to_the_centre": [{"donor": "phenolic O of C₆H₄O₂", "B3LYP-D4_lengths_Å": [2.092, 2.111], "ωB97M-V_bond_orders": [0.24, 0.23]}, {"donor": "OH", "B3LYP-D4_lengths_Å": [2.02], "ωB97M-V_bond_orders": [0.32]}, {"donor": "H₂O", "B3LYP-D4_lengths_Å": [2.275, 2.321], "ωB97M-V_bond_orders": [0.13, 0.11]}], "ωB97M-V_charges_e": {"Mn": 1.4, "C₆H₄O₂": -1.71, "H₂O, on average": 0.06, "OH": -0.81}, "ωB97M-V_spin_on_the_centre": 4.76, "most_positive_proton": {"on": "O", "ωB97M-V_charge_e": 0.428, "B3LYP-D4_bond_length_Å": 0.971}, "ωB97M-V_levels_eV": {"highest filled": -6.825, "lowest empty": 0.693}, "ωB97M-V_dipole_D": 11.1, "ωB97M-V_SMD_solvation_energy_kJ_per_mol": -364.5, "B3LYP-D4_zero_point_energy_kJ_per_mol": 378.6, "symmetry_number": 0.5, "searched": {"relaxations by the learned potential": 352, "constitutions ranked by DFT": 39, "forms that DFT began to relax": 18}, "other_forms": [{"form": "[Mn(C₆H₄O₂)(OH)(H₂O)]⁻", "spin": "sextet", "shape": "tetrahedral", "donors": {"phenolic O of C₆H₄O₂": 2, "OH": 1, "H₂O": 1}, "free_energy_above_it_with_no_outer_waters_kJ_per_mol": {"ωB97M-V": 0.5, "PBE0-D3(BJ)": -5.0, "r²SCAN-D4": -1.2, "LC-ωPBE-D3(BJ)": -7.4}}, {"form": "[Mn(C₆H₅O₂)(OH)₂(H₂O)]⁻", "spin": "sextet", "shape": "tetrahedral", "donors": {"phenolic O of C₆H₅O₂": 1, "OH": 2, "H₂O": 1}, "the_ligands'_movable_protons_are_on": {"phenolic O": 1}, "free_energy_above_it_with_no_outer_waters_kJ_per_mol": {"ωB97M-V": 24.3, "PBE0-D3(BJ)": 18.4, "r²SCAN-D4": 19.8, "LC-ωPBE-D3(BJ)": 19.7}}], "B3LYP-D4_harmonic_wavenumbers_cm⁻¹": "87i 18 39 66 77 82 104 108 114 178 182 188 232 240 251 310 311 320 414 425 446 468 474 515 527 585 597 610 747 759 793 859 871 926 967 1042 1103 1140 1227 1279 1286 1351 1465 1512 1571 1574 1604 1609 3148 3152 3164 3178 3754 3759 3822 3833 3836", "B3LYP-D4_atoms_Å": "Mn 0.000 0.000 0.000; O -0.333 1.271 1.628; C 0.215 0.806 2.755; C 0.122 1.476 3.985; C 0.709 0.951 5.151; C 1.402 -0.260 5.093; C 1.509 -0.948 3.871; C 0.931 -0.443 2.695; O 1.010 -1.066 1.516; H -0.424 2.424 4.020; H 0.620 1.494 6.096; H 1.863 -0.678 5.993; H 2.051 -1.898 3.817; O -1.761 1.114 -1.023; O -1.322 -1.821 -0.337; O 1.146 0.279 -1.641; H -1.631 -1.971 -1.245; H -2.066 0.728 -1.860; H 2.039 -0.088 -1.580; H -2.560 1.195 -0.480; H -0.902 -2.655 -0.070", "forms_compared_with_outer_waters": {"about": "Each is from its own search, and as DFT left it. Their free energies are by ωB97M-V and the learned potential's vibrations, and are unsure by about 10 kJ/mol. ", "forms": [{"form": "[Mn(C₆H₄O₂)(OH)(H₂O)₃]⁻", "spin": "sextet", "shape": "octahedral", "donors": {"phenolic O of C₆H₄O₂": 2, "H₂O": 3, "OH": 1}, "free_energy_kJ_per_mol": 0}, {"form": "[Mn(C₆H₄O₂)(OH)(H₂O)₂]⁻", "spin": "sextet", "shape": "trigonal bipyramidal", "donors": {"phenolic O of C₆H₄O₂": 2, "H₂O": 2, "OH": 1}, "free_energy_kJ_per_mol": 10}]}, "its_clusters_with_outer_waters": [{"its_form_in_this_cluster": {"form": "[Mn(C₆H₄O₂)(OH)(H₂O)₃]⁻", "spin": "sextet", "shape": "octahedral", "donors": {"phenolic O of C₆H₄O₂": 2, "H₂O": 3, "OH": 1}}, "hydrogen_bonds_given_to_the_outer_waters": 6, "hydrogen_bonds_taken_from_them": 9, "ωB97M-V_charge_on_them_e": -0.43, "B3LYP-D4_bonds_to_the_centre_Å": {"phenolic O of C₆H₄O₂": [2.166, 2.173], "OH": [2.108], "H₂O": [2.321, 2.322, 2.336]}, "ωB97M-V_chemical_potential_less_that_with_no_outer_waters_kJ_per_mol": -62.0}], "the_first_cluster's_B3LYP-D4_atoms_Å": "Mn 0.000 0.000 0.000; O 1.908 -0.522 -0.881; C 1.814 -0.575 -2.221; C 2.927 -0.501 -3.069; C 2.777 -0.567 -4.465; C 1.506 -0.715 -5.023; C 0.379 -0.794 -4.187; C 0.511 -0.722 -2.793; O -0.541 -0.772 -1.958; H 3.919 -0.389 -2.623; H 3.659 -0.505 -5.107; H 1.381 -0.771 -6.108; H -0.622 -0.914 -4.612; O -2.308 0.269 0.232; O -0.274 -1.943 1.238; O 0.434 0.957 1.828; O 0.130 2.105 -0.971; H -2.654 0.610 -0.620; H -2.424 0.968 0.917; H -0.151 -1.712 2.191; H -1.201 -2.266 1.126; H 1.125 1.632 1.781; H -0.326 2.834 -0.477; H -0.131 2.205 -1.917; O -2.634 0.669 -2.513; H -3.305 0.185 -3.016; H -1.859 0.032 -2.391; O 2.684 3.011 -0.394; H 1.816 2.644 -0.683; H 3.198 2.221 -0.103; O 1.636 4.636 1.521; H 2.102 4.024 0.892; H 1.781 4.256 2.400; O 1.938 -3.059 0.038; H 1.148 -2.894 0.598; H 2.066 -2.154 -0.352; O -2.856 -2.489 0.499; H -2.523 -2.810 -0.377; H -2.869 -1.512 0.405; O 3.953 0.640 0.267; H 3.863 0.433 1.209; H 3.198 0.144 -0.182; O -1.862 2.096 2.209; H -2.134 2.095 3.138; H -0.937 1.667 2.168; O -1.730 -3.154 -1.927; H -1.306 -2.253 -1.978; H -0.957 -3.760 -1.868; O 0.674 -4.601 -1.829; H 0.655 -5.499 -1.465; H 1.178 -4.065 -1.161; O -0.700 2.301 -3.612; H -1.514 1.798 -3.372; H -0.138 1.633 -4.040; O 0.312 -0.851 3.677; H 0.464 -0.080 3.036; H 1.195 -1.131 3.961; O -0.934 4.106 0.563; H -1.358 3.520 1.230; H -0.067 4.351 0.965"}], "run_times": ["a search by a learned potential (OrbMol-v2, with a cheap continuum), with single points by B3LYP-D4 in C-PCM water in PySCF, 2 runs (3 to 28 atoms): 18 to 1,207 s each on 8 vCPUs (AMD EPYC).", "relaxation of the likeliest forms by B3LYP-D4 in C-PCM water, in PySCF, 4 runs (27 to 28 atoms): 872 to 1,487 s each on 16 vCPUs (AMD EPYC).", "a search by a learned potential (OrbMol-v2, with a cheap continuum), with single points and forces by B3LYP-D4 in C-PCM water in PySCF, 2 runs (27 to 28 atoms): 777 to 1,097 s each on 8 vCPUs (AMD EPYC, Intel Xeon).", "relaxation of the likeliest forms by B3LYP-D4 in C-PCM water, in PySCF (3 atoms): 17 s on 4 vCPUs (AMD EPYC).", "vibrations by B3LYP-D4 in C-PCM water, in PySCF (3 atoms): 5 s on 4 vCPUs (AMD EPYC).", "def2-TZVPD single points in PySCF, in four functionals in SMD water, and in ωB97M-V also in C-PCM and a vacuum, 9 runs (3 to 25 atoms): 11 to 1,497 s each on 4 vCPUs (AMD EPYC, Intel Xeon).", "def2-TZVPD single points in PySCF, in four functionals in SMD water, and in ωB97M-V also in C-PCM and a vacuum, 3 runs (28 atoms): 914 to 1,148 s each on 8 vCPUs (AMD EPYC, Intel Xeon).", "vibrations by B3LYP-D4 in C-PCM water, in PySCF, 6 runs (18 to 25 atoms): 377 to 1,020 s each on 16 vCPUs (AMD EPYC).", "a search of outer waters by a learned potential (OrbMol-v2, with a cheap continuum), 3 runs (57 to 61 atoms): 1,334 to 1,542 s each on 32 vCPUs (AMD EPYC).", "relaxation with outer waters by B3LYP-D4 in C-PCM water, in PySCF, 5 runs (57 to 61 atoms): 951 to 1,765 s each on 32 vCPUs (AMD EPYC, Intel Xeon).", "vibrations with outer waters by B3LYP-D4 in C-PCM water, in PySCF, 10 runs (60 to 61 atoms): 1,658 to 3,124 s each on 32 vCPUs (AMD EPYC, Intel Xeon).", "def2-TZVPD single points in PySCF, in three functionals in SMD water, 3 runs (57 to 61 atoms): 1,200 to 1,696 s each on 32 vCPUs (AMD EPYC).", "a search by a learned potential (OrbMol-v2, with a cheap continuum and a closed-shell stand-in for the centre), with single points and forces by B3LYP-D4 in C-PCM water in PySCF (27 atoms): 761 s on 8 vCPUs (Intel Xeon).", "relaxation of the likeliest forms by B3LYP-D4 in C-PCM water, in PySCF (21 atoms): 209 s on 8 vCPUs (AMD EPYC).", "a search for forms with more bound waters by a learned potential (OrbMol-v2, with a cheap continuum), with single points by B3LYP-D4 in C-PCM water in PySCF (24 atoms): 144 s on 8 vCPUs (AMD EPYC).", "a search of outer waters by a learned potential (OrbMol-v2, with a cheap continuum), with a closed-shell stand-in for the centre, 2 runs (57 to 60 atoms): 1,580 to 1,820 s each on 32 vCPUs (AMD EPYC)."]}